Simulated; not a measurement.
{"formula": "C23H19N3S2", "space_group": "C2", "property": "band gap", "method": {"name": "HSE06, without phonons or spin–orbit coupling, but for the values that name the coupling", "program": "dft", "known_error": ""}, "notes": ["HSE06's band edges were sought on its k-mesh, at points where the ground state's bands lie at or near their edges, and where its own levels pointed to a narrower gap. So a place that symmetry doesn't fix is usually taken from those bands, and is only rough.", "Coordinates of k are in the reciprocal axes of the conventional cell."], "values": {"band_gap_eV": 3.47, "gap_type": "indirect", "valence_top_at": "zone-boundary point k = (0.5, 0.5, −0.5)", "conduction_bottom_at": "Γ", "least_direct_gap_eV": 3.61, "least_direct_gap_at": "near k = (0.27, 0, 0.07)", "band_gap_with_spin_orbit_eV": 3.47}, "structure": {"cell": {"a": 22.947, "b": 7.492, "c": 5.464, "beta": 102.39}, "sites": [["C", "2a", 0, 0, 0], ["C", "4c", 0.03, 0.2798, 0.8576], ["C", "4c", 0.0308, 0.0938, 0.8492], ["C", "4c", 0.0643, 0.3861, 0.7116], ["C", "4c", 0.1026, 0.638, 0.4914], ["C", "4c", 0.1306, 0.4523, 0.4716], ["C", "4c", 0.1861, 0.9331, 0.1247], ["C", "4c", 0.1948, 0.4417, 0.6174], ["C", "4c", 0.2016, 0.0182, 0.3562], ["C", "4c", 0.2106, 0.3582, 0.8498], ["C", "4c", 0.2301, 0.8536, 0.0221], ["C", "4c", 0.2391, 0.522, 0.5158], ["H", "2a", 0, 0.8554, 0], ["H", "4c", 0.0553, 0.0279, 0.7264], ["H", "4c", 0.0679, 0.6663, 0.3253], ["H", "4c", 0.1302, 0.4262, 0.2739], ["H", "4c", 0.1356, 0.7447, 0.5203], ["H", "4c", 0.1398, 0.9277, 0.0263], ["H", "4c", 0.1676, 0.0805, 0.4382], ["H", "4c", 0.177, 0.2925, 0.9299], ["H", "4c", 0.2188, 0.7857, 0.8431], ["H", "4c", 0.2273, 0.5874, 0.3348], ["N", "2a", 0, 0.3715, 0], ["N", "4c", 0.0941, 0.319, 0.5624], ["S", "4c", 0.0671, 0.6203, 0.757]], "relaxed_in": "r²SCAN+rVV10", "starting_structure": "a measured one from the Crystallography Open Database"}, "ground_state": {"method": "r²SCAN+rVV10", "program": "dft", "energy_above_hull_meV_per_atom": 204, "band_gap_eV": 2.65, "magnetic_order": "none"}, "notes_on_the_results": {"notes": ["Spin–orbit coupling doesn't change the gap in r²SCAN on this structure, and so is taken not to change HSE06's."]}, "run_times": {"this_property": ["HSE06 single point with band energies (47 atoms, 25 k-points, bands at 6 k-points): 35 s on 16 vCPUs (AMD EPYC).", "r²SCAN single point, 2 runs (47 atoms): 7 s (25 k-points) and 15 s (96 k-points) on 16 vCPUs (AMD EPYC).", "r²SCAN single point with band energies, 2 runs (47 atoms, 25 k-points): 16 s (bands at 40 k-points) and 16 s (bands at 36 k-points) on 16 vCPUs (AMD EPYC).", "r²SCAN+SOC single point with band energies (47 atoms, 25 k-points, with a search for the band edges over many further k-points): 84 s on 16 vCPUs (Intel Xeon).", "Together these used 46 vCPU-minutes.", "Of these, the runs added for a study of the band edges with spin–orbit coupling (methods run: r²SCAN, r²SCAN+SOC) used 37 vCPU-minutes.", "A calculation may also rest on runs that weren't added for it."]}}